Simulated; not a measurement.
{"formula": "NaPbVO4", "space_group": "P2_1/m", "property": "relaxed structure and formation energy", "method": {"name": "r²SCAN+rVV10", "program": "dft", "known_error": "On layered crystals in our tests, it missed measured formation enthalpies by 0.08 eV per atom and volumes by 1.9% on average. Its competing phases and elements may have used any of our builds. Put on one zero, their energies agreed within 0.13 meV per atom in nine of ten, but about one magnetic run in fifty ended in another state."}, "notes": ["A learned potential took the relaxation's first steps, and DFT finished it. No distortion of lower symmetry was looked for, except any that an order of spins or orbitals brings, so the crystal may be unstable against one.", "The values with spin–orbit coupling rest on a further run, with no atom moved. All the others leave it out. In our tests on four compounds of Pb, formation energies lay 0.12 eV per atom below measured enthalpies on average without the coupling, and 0.03 below with it.", "The hull is built from a list of measured and predicted phases of these elements, in the same method. Most of those were relaxed by a learned potential and then loosely by DFT, which in a few left the potential's cell as it was.", "In our tests the cohesive energies of 22 transition metals missed by 0.4 eV per atom on average, and a compound carries its elements' errors in proportion.", "Without spin–orbit coupling, which lowers free atoms of Tl, Pb, Bi and Po, the cohesive energy is too high.", "A label such as O1 counts that element's sites, in the structure's order.", "The formation energy is relative to bcc Na, fcc Pb, bcc V and O₂ molecules.", "Our list of phases has no other structure of this formula, so none was compared.", "In a chromate or an alkali metal's vanadate, the gap in r²SCAN+rVV10 can be too wide, as four were by 15 to 23% in our tests.", "With spin–orbit coupling a gap in r²SCAN+rVV10 is usually too narrow, so it needn't be nearer the real one than the gap without."], "structure": {"cell": {"a": 5.884, "b": 5.723, "c": 6.674, "beta": 108.13}, "sites": [["Na", "2e", 0.1839, 0.25, 0.0567], ["Pb", "2e", 0.2714, 0.25, 0.5843], ["V", "2e", 0.7281, 0.25, 0.1692], ["O", "2e", 0.5535, 0.25, 0.3287], ["O", "2e", 0.5616, 0.25, 0.9102], ["O", "4f", 0.0833, 0.5115, 0.7712]], "relaxed_in": "r²SCAN+rVV10", "before_relaxation": {"source": "a calculated one from the Alexandria database", "space_group": "P2_1/m", "cell": {"a": 6.062, "b": 5.968, "c": 6.756, "beta": 107.51}, "sites": [["Na", "2e", 0.1723, 0.25, 0.0546], ["Pb", "2e", 0.269, 0.25, 0.592], ["V", "2e", 0.715, 0.25, 0.1673], ["O", "2e", 0.5352, 0.25, 0.3215], ["O", "2e", 0.5595, 0.25, 0.9065], ["O", "4f", 0.0982, 0.5153, 0.7732]]}}, "values": {"formation_energy_eV_per_atom": -2.171, "energy_above_hull_meV_per_atom": 41, "cohesive_energy_eV_per_atom": 5.11, "band_gap_eV": 3.59, "gap_is_direct": false, "least_direct_gap_eV": 3.91, "density_g_per_cm3": 5.37, "volume_Å3_per_atom": 15.26, "magnetic_order": "none", "formation_energy_with_spin_orbit_eV_per_atom": -2.124, "band_gap_with_spin_orbit_eV": 3.45, "least_direct_gap_with_spin_orbit_eV": 3.76, "dimensions_of_bonding": 3, "is_polar": false, "nearest_neighbours_Å": {"V–O": 1.69, "Pb–O": 2.31, "Na–O": 2.35}, "neighbours": {"Na": "8 O (6 at 2.35 to 2.69 and 2 at 3.21 Å) and 2 V at 3.00 and 3.05 Å [1 more O at 3.48 Å]", "Pb": "8 O (3 at 2.31 to 2.42 and 5 at 2.73 to 3.04 Å)", "V": "4 O (1 at 1.69, 1 at 1.70 and 2 at 1.73 Å) [VO₄ tetrahedron, angles 105 to 112°]", "O1": "1 V at 1.69 Å, 1 Na at 2.36 Å and 1 Pb at 2.73 Å", "O2": "1 V at 1.70 Å, 1 Pb at 2.31 Å (V–O–Pb 169°) and 3 Na (1 at 2.69 and 2 at 3.21 Å)", "O3": "1 V at 1.73 Å, 2 Na at 2.35 and 2.60 Å and 2 Pb at 2.42 and 2.96 Å"}, "shortest_distances_of_other_pairs_Å": {"Pb–V": 3.3, "Na–Pb": 3.35, "Na–Na": 3.52}, "lowest_mixture_of_other_formulas": [{"formula": "NaPb4V3O12", "space_group": "P6_3", "share_of_atoms": 0.714, "formation_energy_eV_per_atom": -2.154, "structure_is_from": "the Materials Project"}, {"formula": "Na3VO4", "space_group": "Pmn2_1", "share_of_atoms": 0.286, "formation_energy_eV_per_atom": -2.357, "structure_is_from": "the Materials Project"}], "energy_above_that_mixture_meV_per_atom": 41}, "notes_on_the_results": {"notes": ["Through its 8 O, Na shares faces with 2 Pb, edges with 4 Na, 2 Pb and 4 V, and corners with 2 Na and 4 Pb. Through its 8 O, Pb shares faces with 2 Na, edges with 2 Na, 4 Pb and 3 V, and corners with 4 Na, 2 Pb and 2 V. Through its 4 O, V shares edges with 4 Na and 3 Pb, and corners with 2 Pb.", "No moments survive from a start with parallel spins.", "The band gap is indirect, from a point near k = (0.5, 0.2, −0.5) to a point near k = (0, 0.16, 0.5). The least direct gap lies at a point near k = (0.3, 0.15, −0.54). Here k is in the reciprocal axes of the conventional cell."]}, "run_times": {"relaxation_and_ground_state": ["The learned potential PET-OMat, first guess at the structure, which DFT may not use (14 atoms): 9 s on 4 vCPUs (Intel Xeon).", "r²SCAN+rVV10 single point, 2 runs (14 atoms): 7 s (30 k-points) and 9 s (40 k-points, spin-polarised) on 4 vCPUs.", "r²SCAN+rVV10 single point (14 atoms, 200 k-points): 3 s on 16 vCPUs (AMD EPYC).", "r²SCAN+rVV10 relaxation (14 atoms, 40 k-points, 10 steps): 9 s on 16 vCPUs (AMD EPYC).", "r²SCAN+rVV10 single point with band energies, 3 runs (14 atoms, 40 k-points): from 6 s (bands at 44 k-points) to 9 s (bands at 115 k-points) on 16 vCPUs (Intel Xeon), summing to 22 s.", "r²SCAN+rVV10+SOC single point with band energies, 2 runs (14 atoms, 30 k-points): 10 s (bands at 15 k-points) and 12 s (with a search for the band edges over many further k-points) on 16 vCPUs (Intel Xeon).", "Together these used 17 vCPU-minutes."]}}